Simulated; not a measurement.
{"formula": "C8H16Cl2O4Pu", "space_group": "P-1", "property": "effective masses", "method": {"name": "r²SCAN+rVV10 without spin–orbit coupling or phonons, as the bare bands' conductivity masses, averaged over each edge's carriers at 300 K", "program": "The DFT code and BoltzTraP2 26.3.1", "known_error": "We have no test on magnets or on crystals of molecules or on bands as narrow as its electrons' and holes', whose masses depend strongly on the functional, and whose real carriers often hop as small polarons."}, "notes": ["A carrier's mass is the harmonic mean over directions.", "The distance to the next band is the least at one k-point, among the states within 0.1 eV of the edge.", "A density-of-states mass is that of one band with both spins which would hold as many carriers.", "The moments are held in their order, which a real crystal may have lost at 300 K. Another order, even of nearly the same energy, can halve or double a heavy mass.", "Values are capped at 50 mₑ. A heavier mass is only rough, and the interpolation's noise can make it far too light.", "In reality an actinide's 5f bands are much changed by spin–orbit coupling and by correlation, which are left out, so the figures for any edge that is made of them are only a rough guide.", "Coordinates of k are in the reciprocal axes of the conventional cell.", "The remaining notes are on the crystal's structure and ground state.", "A partly filled 5f shell has several states in r²SCAN, and a calculation can end in one that is up to 0.1 eV per atom above the lowest, with another gap and another ranking of the magnetic orders.", "r²SCAN puts the filled 5f levels of plutonium too high and the empty ones too low, so the real gap may be much wider than r²SCAN's.", "r²SCAN+rVV10 can choose the wrong magnetic order, or give one to a crystal that really has none."], "caution": "Some of these results are doubtful; see the notes after them.", "structure": {"cell": {"a": 6.943, "b": 9.521, "c": 10.142, "alpha": 77.58, "beta": 79.01, "gamma": 80.23}, "sites": [["Pu", "2i", 0.1128, 0.3634, 0.1929], ["H", "2i", 0.0484, 0.1511, 0.6621], ["H", "2i", 0.0442, 0.1782, 0.8307], ["H", "2i", 0.098, 0.0446, 0.0684], ["H", "2i", 0.0693, 0.6109, 0.4185], ["H", "2i", 0.2159, 0.9878, 0.2165], ["H", "2i", 0.259, 0.4765, 0.4802], ["H", "2i", 0.2514, 0.8902, 0.6022], ["H", "2i", 0.2736, 0.7953, 0.3948], ["H", "2i", 0.3127, 0.9721, 0.8643], ["H", "2i", 0.3244, 0.7724, 0.7526], ["H", "2i", 0.3439, 0.3105, 0.7345], ["H", "2i", 0.3864, 0.0577, 0.6923], ["H", "2i", 0.4297, 0.5487, 0.7253], ["H", "2i", 0.4403, 0.6637, 0.4798], ["H", "2i", 0.4586, 0.7753, 0.1768], ["H", "2i", 0.4919, 0.4581, 0.8882], ["C", "2i", 0.0735, 0.0154, 0.1802], ["C", "2i", 0.0671, 0.0969, 0.7661], ["C", "2i", 0.2273, 0.5725, 0.4022], ["C", "2i", 0.2348, 0.8726, 0.7136], ["C", "2i", 0.27, 1.0039, 0.7625], ["C", "2i", 0.3603, 0.6886, 0.3931], ["C", "2i", 0.4805, 0.5434, 0.2207], ["C", "2i", 0.4968, 0.3147, 0.7433], ["O", "2i", 0.0271, 0.8562, 0.7675], ["O", "2i", 0.0943, 0.5675, 0.7025], ["O", "2i", 0.2746, 0.5282, 0.2706], ["O", "2i", 0.3194, 0.2927, 0.0891], ["Cl", "2i", 0.1199, 0.6297, 0.0072], ["Cl", "2i", 0.2634, 0.2037, 0.4089]], "relaxed_in": "r²SCAN+rVV10", "starting_structure": "a measured one from the Crystallography Open Database"}, "values": {"electron_mass_mₑ": "over 50", "electron_masses_by_direction_mₑ": {"at 16° from a": "over 50", "at 8° from [01−1]": "over 50", "along [1−1−1]": "over 50"}, "electron_density_of_states_mass_mₑ": 19, "effective_density_of_conduction_states_at_300_K_per_cm3": 2.1e+21, "conduction_bottom_at": "zone-boundary point k = (0.5, 0.5, 0)", "distance_to_the_next_conduction_band_of_its_spin_eV": 0.0, "distance_to_the_conduction_bottom_of_the_other_spin_eV": 0.26, "hole_mass_mₑ": 20, "hole_masses_by_direction_mₑ": {"at 15° from c": 11, "at 25° from the normal to the bc plane": 26, "at 19° from [110]": "over 50"}, "hole_density_of_states_mass_mₑ": 7.4, "effective_density_of_valence_states_at_300_K_per_cm3": 5.1e+20, "valence_top_at": "zone-boundary point k = (0, 0.5, 0)", "distance_to_the_next_valence_band_of_its_spin_eV": 0.01, "distance_to_the_valence_top_of_the_other_spin_eV": 0.1}, "ground_state": {"method": "r²SCAN+rVV10", "program": "dft", "energy_above_hull_meV_per_atom": 180, "magnetic_order": "ferromagnetic", "kind_of_order_is_decided_in_this_method": false}, "notes_on_the_results": {"notes": ["Electrons, whose edge lies at the zone-boundary point k = (0.5, 0.5, 0): 560 mₑ at 16° from a, 1200 at 8° from [01−1] and 2900 along [1−1−1], with a harmonic mean of 1000. Their density-of-states mass, that of one band with both spins which would hold as many carriers as all their valleys do, is 19.0 mₑ. At the edge's own wavevector, the next band of its spin lies 0.01 eV higher. Among the states within 0.1 eV of the edge, that vertical distance falls to zero. The other spin's edge lies about 0.26 eV higher.", "Holes, whose edge lies at the zone-boundary point k = (0, 0.5, 0): 10.9 mₑ at 15° from c, 25.9 at 25° from the normal to the bc plane and 54 at 19° from [110], with a harmonic mean of 20.2. Their density-of-states mass, that of one band with both spins which would hold as many carriers as all their valleys do, is 7.44 mₑ. At the edge's own wavevector, the next band of its spin lies 0.09 eV lower. Among the states within 0.1 eV of the edge, that vertical distance falls to about 0.01 eV. The other spin's edge lies about 0.10 eV lower.", "HSE06 puts the valence top at zone-boundary point k = (0.5, 0, 0), so the holes' masses may differ from these.", "The gap of these bands, 1.48 eV, is well under HSE06's, 2.73, so their edges may be other states than the real ones, or have other shapes.", "The remaining notes are on the crystal's structure and ground state.", "Its volume ends 5% smaller than in the measured structure from which it began. The calculation leaves out thermal and zero-point expansion.", "The ground state's moments on plutonium are the spins alone, without the orbital moments that spin–orbit coupling brings. The real moments on plutonium, and their order, may be quite different, or they may vanish.", "The magnetic order is undecided, since the lowest states are too close to rank with confidence."]}, "run_times": {"this_property": ["r²SCAN+rVV10 single point with band energies, 4 runs (62 atoms, 64 k-points, spin-polarised): from 2.7 min (bands at 50 k-points) to 7.9 min (bands at 320 k-points) on 16 vCPUs, summing to 18 min.", "BoltzTraP2, band interpolation and Boltzmann transport (62 atoms, 23 bands, 164 irreducible k-points): 5 s on 4 vCPUs (AMD EPYC).", "Together these used 4.8 vCPU-hours."]}}